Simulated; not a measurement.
{"step": "SiCl3CH3* → CH3* + SiCl3*", "face": "ZrSi₂(021)", "about": "Part of a network of reactions for the thermal atomic layer deposition of ZrSi2 on itself. The slab was cut from the crystal at rev-vdW-DF2's lattice (a = 3.698, b = 14.789, c = 3.674 Å), and is 8.9 Å thick, with its lowest 56% of atoms held and Si outermost. In rev-vdW-DF2 it had the lowest surface energy, by only 2.8%, of 36 endings of 9 low-index faces that aren't polar, each in its smallest cell, at chemical potentials midway between those of the film's equilibria with its two neighbouring solids. In rev-vdW-DF2's tests of this slab with Cl, CO and an adatom, a finer k-mesh than the energies' moved an energy of adsorption by up to 0.02 eV (1.3%), a wider cell (where the site was the same) by 0.03 eV (2.3%), and more held layers by 0.10 eV (7.1%), where the percentages are of those energies' mean size. By rev-vdW-DF2's static energies this ending would take up more Si even at the film's Si-poor limit, so a lone fragment here binds to a face that would probably be partly covered.", "method": "Plane-wave PAW DFT in our DFT code. rev-vdW-DF2 made the structures and vibrations, from starts that learned potentials proposed, and r²SCAN+rVV10, optB88-vdW and RPBE are single points on those structures. optB88-vdW is close kin to rev-vdW-DF2, so their agreement shows little, and RPBE has no dispersion, so it binds large fragments too weakly. A star marks what is adsorbed. Each fragment is alone in its cell on a clean face, where a film that grows is crowded and rough. Energies are electronic, with no zero-point energy unless they say so. The slab is Zr18Si36, with its lowest 30 atoms held, in a cell of 0.92 nm² by 27.5 Å, with a dipole correction. Its k-mesh is 2×2 shifted for structures and 3×3 for energies, which are extrapolated from a Gaussian smearing of 0.2 eV. Each energy had a search for lower electronic states. rev-vdW-DF2's also tested for a magnet, and the other methods have spin only where it found one. Wavenumbers are with the slab held still, so by the reduced mass the stretch of a bond to one of its atoms is too low, by up to about half where that atom is much the lighter. Reactants and products are each at their lowest found, and apart, from runs that aren't among those timed here. For a metal complex that any cycle doses, a whole silane, H2, O2, O3 and N2O, that is only among the forms in which it lands from the gas. Free molecules and solids were relaxed in rev-vdW-DF2 too, in cells and meshes of their own, and each method has one cutoff for them and the slab. Atoms count as bonded within 1.22 times the sum of their covalent radii plus 0.1 Å, and hollows of different stacking aren't told apart.", "search": "The learned potential PET-MAD began 18 scans and 40 guesses with the bonds half made, and refined the lowest, which it also tried at 24 other places. Another learned potential climbed from 32 copies of the lowest tops. DFT tried 3 of the lowest paths, and a lower one may exist. Moves between sites and conformers are taken to be faster than the step. One calculator jumped between all these structures, which is the likely cause of any warning on its trajectory's energy.", "known_errors": ["Against 15 barriers of small molecules on Ru, Rh, Ir and NiAl, derived from measurements (three are those of functionals that match molecular beams, one of them RPBE), the mean absolute error was 0.41 eV (46% of the mean size) in rev-vdW-DF2, 0.50 (55%) in r²SCAN+rVV10, 0.35 (39%) in optB88-vdW and 0.16 (18%) in RPBE. On average rev-vdW-DF2 put the 7 from the gas 0.56 eV (77%) too low, the 5 splittings on the surface 0.29 eV (31%) too low and the 3 recombinations 0.28 eV (22%) too high. In rev-vdW-DF2, 29 differences between them of over 0.2 eV (0.87 on average) were 58% off, and 86% had the right sign. So rev-vdW-DF2 missed our pass mark (0.2 eV and 25%, with differences under 50% off and 85% right in sign). RPBE met it. Trends between faces are barely tested. No measured case had a halogen, a precursor or a large ligand, or was on Mo or a silicide.", "A random 162 steps were searched again on PET-MAD alone, about three times as hard and from another seed. In rev-vdW-DF2 its top was over 0.1 eV lower (about 14% of a typical barrier) in 24, and that much higher in 11. Only 10 of the lower ones were converged saddles that lead to the products, and those were at most 0.5 eV lower.", "As a test of the program alone, VASP made r²SCAN+rVV10 single points on the same structures for 1099 steps of smaller fragments without spin. Its barriers differed from our DFT code's by a mean 0.004 eV (0.6% of their mean size), and by at most 0.03."], "outcome": "The top is a saddle that was converged on DFT's forces, with a negative curvature along its mode. DFT relaxations from its two sides gave the structures before and after it. Those could stop at 0.05 eV/Å, so either may be a shelf and no true minimum.", "top_above_the_reactants_eV": {"rev-vdW-DF2": 1.63, "r²SCAN+rVV10": 1.86, "optB88-vdW": 1.76, "RPBE": 2.21, "range": "0.58 eV, 31% of their mean size (0.23 eV without RPBE)"}, "top_above_the_free_molecule_eV": {"rev-vdW-DF2": 1.23, "r²SCAN+rVV10": 1.45, "optB88-vdW": 1.25, "RPBE": 2.42, "range": "1.19 eV, 75% of their mean size (0.22 eV without RPBE)", "signs": "agree"}, "reaction_energy_eV": {"rev-vdW-DF2": -1.11, "r²SCAN+rVV10": -1.24, "optB88-vdW": -1.02, "RPBE": -0.53, "range": "0.71 eV, 73% of their mean size (0.22 eV without RPBE)", "signs": "agree"}, "rates": {"about": "By transition-state theory, at kT/h over the highest in free energy of the top and the two sides, with no tunnelling, diffusion or count of equivalent paths. Where two fragments meet, a constant is per site, and is to be multiplied by both coverages. The adsorbate's atoms vibrate harmonically on a rigid slab, with imaginary modes and those under 50 cm⁻¹ raised to that, which understates the entropy of what is loosely bound.", "°C": [200, 300, 400], "forward": {"rev-vdW-DF2_zero_point_change_to_the_top_eV": -0.08, "rev-vdW-DF2_prefactor_over_the_top_at_300_°C_per_s": "8.4e+11", "log10_rate_constant_per_s": {"rev-vdW-DF2": [-4.6, -1.7, 0.4], "r²SCAN+rVV10": [-7.1, -3.8, -1.4], "optB88-vdW": [-6.0, -2.9, -0.6], "RPBE": [-10.8, -6.8, -4.0], "range": [6.2, 5.1, 4.4], "range_without_RPBE": [2.5, 2.1, 1.8]}}, "backward": {"rev-vdW-DF2_zero_point_change_to_the_top_eV": -0.05, "rev-vdW-DF2_prefactor_over_the_top_at_300_°C_per_s": "4.3e+12", "log10_rate_constant_per_s": {"rev-vdW-DF2": [-16.1, -11.0, -7.5], "r²SCAN+rVV10": [-20.0, -14.2, -10.2], "optB88-vdW": [-16.5, -11.4, -7.8], "RPBE": [-16.1, -11.1, -7.5], "range": [3.9, 3.2, 2.7], "range_without_RPBE": [3.9, 3.2, 2.7]}}, "from_the_gas": {"about": "Of an ideal gas that is trapped at every collision, and then either leaves or takes this step, on 15 sites a nm².", "collisions_per_site_and_s_at_10_Pa": [6600.0, 6000.0, 5500.0], "log10_chance_per_collision": {"rev-vdW-DF2": [-17.0, -14.6, -12.9], "r²SCAN+rVV10": [-19.4, -16.6, -14.6], "optB88-vdW": [-17.2, -14.8, -13.1], "RPBE": [-29.7, -25.1, -21.8], "range": [12.7, 10.5, 8.9], "range_without_RPBE": [2.4, 2.0, 1.7]}}}, "in_rev-vdW-DF2": {"apart": {"SiCl3CH3*": "no bond to the slab", "CH3*": "C to 1 Si and 1 Zr; H to 1 Zr", "SiCl3*": "Si to 1 Si; Cl to 1 Zr"}, "along_the_path": {"before": {"eV_against_the_top_on_the_structures_mesh": -1.62, "parting_C1–Si5_Å": 1.85, "bonded": "no bond to the slab"}, "top": {"eV_against_the_top_on_the_structures_mesh": 0.0, "parting_C1–Si5_Å": 2.38, "bonded": "C to 1 Zr; Si to 1 Si; Cl to 1 Zr"}, "after": {"eV_against_the_top_on_the_structures_mesh": -2.16, "parting_C1–Si5_Å": 4.24, "bonded": "C to 1 Si and 1 Zr; H to 1 Zr; Si to 1 Si; Cl to 1 Zr"}}, "at_the_top": {"bonds_to_the_slab_Å": {"C1–Zr(s)": [2.63], "Si5–Si(s)": [2.55], "Cl8–Zr(s)": [2.82]}, "own_bonds_Å": {"C1–H2": 1.1, "C1–H3": 1.1, "C1–H4": 1.09, "C1–Si5": 2.38, "Si5–Cl6": 2.1, "Si5–Cl7": 2.15, "Si5–Cl8": 2.2}, "bader_charge_e": -0.56, "bader_charges_e": {"C1": -0.45, "H2": 0.03, "H3": 0.04, "H4": 0.1, "Si5": 1.86, "Cl6": -0.71, "Cl7": -0.71, "Cl8": -0.72}, "work_function_eV": {"clean": 4.95, "with_it": 5.49}, "d_band_centre_of_the_bonded_atoms_when_clean_eV": 1.31, "largest_move_of_a_slab_atom_Å": 0.19, "wavenumbers_cm-1": "482i 28 41 50 92 100 130 159 172 199 224 303 305 363 401 483 642 725 908 1258 1334 2839 3022 3123", "structure_Å": "C1 0.00 0.00 1.28; H2 -0.56 -0.65 0.60; H3 -0.03 1.10 1.26; H4 0.71 -0.45 1.98; Si5 -2.12 -0.22 2.34; Cl6 -1.17 -0.07 4.21; Cl7 -4.13 0.00 3.05; Cl8 -2.12 -2.35 1.80; Zr(s) -0.42 0.96 -1.13; Si(s) -2.96 0.52 0.05; Zr(s) -2.51 -2.11 -0.98"}}, "notes": ["SiCl3CH3* is taken as it lands from the gas, with no full bond from its Si to the slab. A form with one may be much lower, and may be the one in which it lands on another face.", "In RPBE the reactant lies above the free molecule at this structure, so that method's rates here mean little."], "run_times": ["a search for a fragment's poses with the learned potential PET-MAD (62 atoms): 676 s on 16 vCPUs (Intel Xeon).", "a search for a step's saddles with the learned potential PET-MAD (62 atoms): 2,027 s on 16 vCPUs (Intel Xeon).", "rev-vdW-DF2 search for a saddle and its ends in our DFT code, with the learned potential PET-MAD choosing the steps, 2 runs (62 atoms): 523 to 675 s each on 16 vCPUs (AMD EPYC).", "rev-vdW-DF2 relaxation of a slab in our DFT code (54 atoms): 18 s on 16 vCPUs (AMD EPYC).", "rev-vdW-DF2 single point on a slab in our DFT code, with a search for lower electronic states, 3 runs (54 to 62 atoms): 10 to 330 s each on 16 vCPUs (AMD EPYC, Intel Xeon).", "r²SCAN+rVV10 single point on a slab in our DFT code, with a search for lower electronic states, 2 runs (54 to 62 atoms): 58 to 227 s each on 16 vCPUs (AMD EPYC, Intel Xeon).", "optB88-vdW single point on a slab in our DFT code, with a search for lower electronic states, 2 runs (54 to 62 atoms): 59 to 75 s each on 16 vCPUs (AMD EPYC, Intel Xeon).", "RPBE single point on a slab in our DFT code, with a search for lower electronic states, 2 runs (54 to 62 atoms): 17 to 42 s each on 16 vCPUs (AMD EPYC, Intel Xeon).", "searches for saddles and their ends with a learned potential, and not DFT (62 atoms): 33 s on one shared H100.", "rev-vdW-DF2 force constants of an adsorbate by finite differences in our DFT code, 2 runs (62 atoms): 189 to 206 s each on 16 vCPUs (AMD EPYC)."]}